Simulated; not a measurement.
{"formula": "PdO2", "space_group": "Pnnm", "property": "band gap under pressure", "method": {"name": "r²SCAN, from cells of slightly less and more volume with the shape and atoms relaxed, at 0 K", "program": "dft", "known_error": "In our tests of r²SCAN on nine mostly stiff crystals without moments, the gap's dE/d ln V was on average 1.0 eV from the measured one and its dE/dP 7 meV per GPa, though a soft crystal's error per GPa can be many times that."}, "caution": "The crystal's structure or ground state is in some doubt; see the notes after the results.", "values": {"gap_slope_with_pressure_meV_per_GPa": 11.5, "gap_slope_with_log_volume_eV": -2.38, "least_direct_gap_slope_with_log_volume_eV": -3.37, "hydrostatic_bulk_modulus_GPa": 207}, "structure": {"cell": {"a": 4.499, "b": 4.507, "c": 3.092}, "sites": [["Pd", "2a", 0, 0, 0], ["O", "4g", 0.3599, 0.2576, 0]], "relaxed_in": "r²SCAN", "starting_structure": "a calculated one from the Open Quantum Materials Database"}, "ground_state": {"method": "r²SCAN", "program": "dft", "energy_above_hull_meV_per_atom": 0, "band_gap_eV": 0.43, "magnetic_order": "none"}, "notes_on_the_results": {"notes": ["With 2% less and more volume (steps of 0.02 in ln V), and the shape and atoms relaxed, the pressure changes by +4.33 and −3.93 GPa, which is a bulk modulus of 207 GPa. Each 1% of volume changes a by 0.46%, b by 0.30% and c by 0.24%.", "The r²SCAN gap changes by +49 meV when squeezed and by −47 meV when stretched, so dE/d ln V is −2.38 eV and dE/dP is 11.5 meV per GPa.", "The least direct gap changes by +68 meV when squeezed and by −67 meV when stretched, so its dE/d ln V is −3.37 eV and its dE/dP is 16.3 meV per GPa.", "The remaining notes are on the crystal's structure and ground state.", "In r²SCAN, a gap as narrow as this crystal's is often half the real one, or less."]}, "run_times": {"this_property": ["r²SCAN relaxation in a fixed cell, 6 runs (6 atoms, 588 k-points): from 7 s (1 step) to 16 s (4 steps) on 4 vCPUs (AMD EPYC), summing to 69 s.", "r²SCAN single point with band energies, 3 runs (6 atoms, 350 k-points, bands at 91 k-points): 7 to 11 s each on 4 vCPUs (AMD EPYC), summing to 26 s.", "Together these used 6.3 vCPU-minutes."]}}